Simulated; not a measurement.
{"subject": "Diffusion of Ga along the Σ5 (210)[001] symmetric tilt boundary of Mo (bcc)", "series": ["Solutes and the host's own atoms diffusing along the Σ5 (210)[001] symmetric tilt boundary of Mo (bcc), in which the moving element changes", "Diffusion of Ga along grain boundaries of Mo (bcc), in which the boundary changes", "Diffusion of Ga along the Σ5 (210)[001] symmetric tilt boundary of metals, in which the host changes"], "method": "Plane-wave PAW r²SCAN, at a cutoff of 450 eV, with no spin–orbit coupling, zero-point energy, tunnelling or entropy. The periodic cell has 146 sites and one defect, 7.0 Å from its images. Its size is fixed, as are the atoms at its second boundary, 13.1 Å away. The perfect crystal's cell has 128 sites, and meshes that are about as dense. A learned potential proposed the defect's forms and the hops between them, some of several atoms at once, within about 4.5 Å of the boundary. An optimiser of ours then relaxed on r²SCAN's forces the forms that might be lowest, and the forms and saddles of the lowest routes, aiming at 0.03 eV/Å, on 4 k-points and with a Gaussian smearing of 0.25 eV. Those runs had no spin. It passed by those of the host's hops that the potential, corrected by the case's DFT results, put about 0.3 eV or more under their route's top. For some lesser hop it found only a path that stays under the route's top, and no saddle. Hops in which atoms pass from site to site in a ring round the cell were left out. Each relaxed hop was traced from end to end, in steps that move no atom by more than about 1 Å, so a short one may have no points but its ends and its top. No frequencies were calculated. Each energy is a single point on 24 k-points, with a search for lower electronic states, extrapolated from a smearing of 0.15 eV. There the program solves a few k-points and interpolates to the rest, and the search's trials take a coarser mesh. The other methods are such single points on r²SCAN's deciding structures, on 24 k-points, scaled to their own volume of Mo: PBEsol (300 eV, lengths × 0.9932) and RPBE (300 eV, lengths × 1.008). Lengths, charges and moments are r²SCAN's. A route is a chain of hops that carries Ga on without end, at least partly along the named direction, and its migration barrier is its highest point over that defect's lowest form. A guest and its vacancy or extra atom travel together, within about half the cell's width, so routes on which they part are left out. Each activation energy counts from the lowest state in its own cell, so where the boundary binds the mover it can have a higher one than the crystal and still carry more. An activation energy adds the cost of forming that defect from the lowest state of Ga in the same cell, with the host's atoms taken from or given to the perfect crystal.", "known_errors": "In random cases without a gap, a second search, twice as hard and on another potential, changed the easiest direction's value by 0.03 eV on average (2% of the mean value), and by over 0.1 eV in 4 of 32, and the other direction's by 0.02 eV on average (1% of the mean value), and by over 0.1 eV in 3 of 32. In tests, mostly of metals' grain boundaries, a new search in a cell of about twice the area changed the easiest direction's value by 0.15 eV on average (8% of the mean value), and by over 0.1 eV in 7 of 12, and the other direction's by 0.13 eV on average (6% of the mean value), and by over 0.1 eV in 3 of 11. One ordered boundary or interface at 0 K isn't a real one, which is more disordered and has many routes.", "lab_check": "This sort missed its lab check, of activation energies in metals. Differences between guests in one metal were off by 0.41 eV, or 148% of their measured size. Differences between metals' self-diffusion were off by 0.50 eV, or 54% of their measured size. Most guests' measurements are of the triple product, which includes segregation, and were compared with the route's top over the guest in the perfect crystal. The median of three of our higher-energy boundaries stood for a polycrystal. Each was taken in its easiest direction, though a real polycrystal needs the harder ones too.", "clean_boundary": {"method": "r²SCAN", "crystal": "bcc", "sigma": 5, "disorientation_deg": 36.87, "energy_J_m2": 2.16, "excess_volume_A": 0.24, "work_of_separation_J_m2": 4.6, "roomiest_hole_radius_A": 2.07, "roomiest_hole_radius_in_the_bulk_A": 1.76, "repeat_in_coincidence_cells": 4, "found_by": "A search of 8,089 trials on interatomic potentials, ranked by the learned PET-MAD, varied the grains' slide, the boundary's number of atoms and its repeat, at the crystal's composition. r²SCAN relaxed the lowest candidates, and this is the lowest of those that ended soundly, or the simplest that ties with it. Another form lies within 3% of its energy."}, "doubts": ["Some of these results are doubtful; see the notes after them."], "in_the_perfect_crystal": [{"defect": "Ga on a site", "searched": {"PET-MAD": {"starts": 5, "forms": 1}, "r²SCAN": {"forms": 1}}, "forms": [{"form": "A", "Ga": {"neighbours_A": {"Mo": [2.76, 2.76, 2.76, 2.76, 2.76, 2.76, 2.76, 2.76, 3.11, 3.11, 3.11, 3.11, 3.11, 3.11]}, "next_atom_beyond_those_A": 4.46, "Voronoi_volume_A3": 15.9, "from_the_nearest_Mo_site_A": 0.0, "Bader_charge_e": -0.21}, "over_the_lowest_form_eV": {"r²SCAN": 0.0}}], "lowest_form_over_the_lowest_state_of_Ga_here_eV": {"r²SCAN": 0.0, "PBEsol": 0.0, "RPBE": 0.0}}, {"defect": "Ga in place of Mo, with one Mo vacancy", "searched": {"PET-MAD": {"starts": 25, "forms": 5, "paths": 8}, "r²SCAN": {"forms": 2, "paths": 2}}, "forms": [{"form": "A", "Ga": {"neighbours_A": {"Mo": [2.71, 2.71, 2.72, 2.8, 2.8, 2.8, 2.92, 3.0, 3.0, 3.0, 3.22, 3.22, 3.22]}, "next_atom_beyond_those_A": 4.29, "Voronoi_volume_A3": 17.7, "from_the_nearest_Mo_site_A": 0.19, "Bader_charge_e": -0.21}, "emptiest_Mo_site_before_it_was_emptied": {"neighbours_A": {"Mo": [2.73, 2.73, 2.73, 2.73, 2.73, 2.73, 2.73, 2.73, 3.15, 3.15, 3.15, 3.15, 3.15, 3.15]}, "next_atom_beyond_those_A": 4.46, "Voronoi_volume_A3": 15.6}, "nearest_atom_to_that_site_now_A": 2.54, "Ga_to_that_A": 2.54, "over_the_lowest_form_eV": {"r²SCAN": 0.0}}, {"form": "B", "Ga": {"neighbours_A": {"Mo": [2.75, 2.75, 2.75, 2.75, 2.77, 2.77, 2.77, 2.77, 3.1, 3.1, 3.1, 3.1, 3.14]}, "next_atom_beyond_those_A": 4.42, "Voronoi_volume_A3": 16.2, "from_the_nearest_Mo_site_A": 0.02, "Bader_charge_e": -0.3}, "emptiest_Mo_site_before_it_was_emptied": {"neighbours_A": {"Mo": [2.73, 2.73, 2.73, 2.73, 2.73, 2.73, 2.73, 2.73, 3.15, 3.15, 3.15, 3.15, 3.15, 3.15]}, "next_atom_beyond_those_A": 4.46, "Voronoi_volume_A3": 15.6}, "nearest_atom_to_that_site_now_A": 2.71, "Ga_to_that_A": 3.13, "over_the_lowest_form_eV": {"r²SCAN": 0.36}}], "lowest_form_over_the_lowest_state_of_Ga_here_eV": {"r²SCAN": 2.8, "PBEsol": 2.75, "RPBE": 2.51}, "main_hops": [{"hop": 1, "between_forms": ["A", "A"], "atoms_that_move_A": [["Ga", 2.35]], "Ga_at_the_top": {"neighbours_A": {"Mo": [2.65, 2.65, 2.65, 2.65, 2.65, 2.65]}, "next_atom_beyond_those_A": 3.4, "Voronoi_volume_A3": 19.3, "Bader_charge_e": -0.13}, "top_over_its_two_ends_eV": {"r²SCAN": [0.46, 0.46]}, "top_over_the_lowest_form_eV": {"r²SCAN": 0.46}}, {"hop": 2, "between_forms": ["A", "B"], "atoms_that_move_A": [["Mo", 2.69]], "Mo_at_the_top": {"neighbours_A": {"Mo": [2.64, 2.65, 2.66, 2.69, 2.69], "Ga": [2.68]}, "next_atom_beyond_those_A": 3.28, "Voronoi_volume_A3": 19.2, "Bader_charge_e": 0.14}, "top_over_its_two_ends_eV": {"r²SCAN": [1.51, 1.15]}, "top_over_the_lowest_form_eV": {"r²SCAN": 1.51}}], "lowest_route_in_any_direction": {"hops_in_a_repeat": 5, "repeat_A": 2.74, "highest_hop": 2, "migration_barrier_eV": {"r²SCAN": 1.51, "PBEsol": 1.4, "RPBE": 1.36}}}, {"defect": "Ga as an interstitial, or on a site beside an interstitial Mo atom", "not_calculated": "The learned potential put this defect's forms, and any routes that it found, over 1 eV above another's."}], "at_the_boundary": [{"defect": "Ga on a site", "searched": {"PET-MAD": {"starts": 43, "forms": 29}, "r²SCAN": {"forms": 3}}, "forms": [{"form": "A", "Ga": {"height_A": 0.49, "neighbours_A": {"Mo": [2.55, 2.56, 2.59, 2.59, 2.62, 2.74, 2.75, 2.77, 2.83, 3.01]}, "next_atom_beyond_those_A": 3.74, "Voronoi_volume_A3": 15.0, "from_the_nearest_Mo_site_A": 0.37, "Bader_charge_e": -0.39}, "over_the_lowest_form_eV": {"r²SCAN": 0.0}}, {"form": "B", "Ga": {"height_A": 0.48, "neighbours_A": {"Mo": [2.54, 2.57, 2.58, 2.59, 2.63, 2.73, 2.76, 2.79, 2.82, 3.01]}, "next_atom_beyond_those_A": 3.72, "Voronoi_volume_A3": 15.0, "from_the_nearest_Mo_site_A": 0.95, "Bader_charge_e": -0.39}, "over_the_lowest_form_eV": {"r²SCAN": 0.03}}], "lowest_form_over_the_lowest_state_of_Ga_here_eV": {"r²SCAN": 0.0, "PBEsol": 0.0, "RPBE": 0.0}}, {"defect": "Ga in place of Mo, with one Mo vacancy", "searched": {"PET-MAD": {"starts": 329, "forms": 373, "paths": 747}, "r²SCAN": {"forms": 44, "paths": 17, "further_tops_looked_at": 23}}, "forms": [{"form": "A", "Ga": {"height_A": 1.08, "neighbours_A": {"Mo": [2.61, 2.63, 2.66, 2.66, 2.76, 2.77, 2.8, 2.86, 2.93, 3.04, 3.33, 3.38]}, "next_atom_beyond_those_A": 4.09, "Voronoi_volume_A3": 16.0, "from_the_nearest_Mo_site_A": 0.38, "Bader_charge_e": -0.44}, "emptiest_Mo_site_before_it_was_emptied": {"height_A": 0.29, "neighbours_A": {"Mo": [2.51, 2.57, 2.59, 2.64, 2.72, 2.76, 2.78, 2.94, 3.03]}, "next_atom_beyond_those_A": 3.26, "Voronoi_volume_A3": 15.8}, "nearest_atom_to_that_site_now_A": 1.56, "Ga_to_that_A": 3.31, "host_atoms_well_off_their_sites": 3, "over_the_lowest_form_eV": {"r²SCAN": 0.0}}, {"form": "B", "Ga": {"height_A": 1.08, "neighbours_A": {"Mo": [2.61, 2.63, 2.65, 2.66, 2.76, 2.77, 2.79, 2.86, 2.93, 3.04, 3.34, 3.4]}, "next_atom_beyond_those_A": 4.09, "Voronoi_volume_A3": 16.0, "from_the_nearest_Mo_site_A": 0.41, "Bader_charge_e": -0.45}, "emptiest_Mo_site_before_it_was_emptied": {"height_A": 0.29, "neighbours_A": {"Mo": [2.51, 2.57, 2.59, 2.64, 2.72, 2.76, 2.78, 2.94, 3.03]}, "next_atom_beyond_those_A": 3.26, "Voronoi_volume_A3": 15.8}, "nearest_atom_to_that_site_now_A": 1.52, "Ga_to_that_A": 3.31, "host_atoms_well_off_their_sites": 2, "over_the_lowest_form_eV": {"r²SCAN": 0.0}}, {"form": "C", "Ga": {"height_A": 1.07, "neighbours_A": {"Mo": [2.61, 2.63, 2.65, 2.67, 2.77, 2.77, 2.79, 2.86, 2.94, 3.04, 3.32, 3.4]}, "next_atom_beyond_those_A": 4.1, "Voronoi_volume_A3": 16.0, "from_the_nearest_Mo_site_A": 0.44, "Bader_charge_e": -0.45}, "emptiest_Mo_site_before_it_was_emptied": {"height_A": 0.29, "neighbours_A": {"Mo": [2.51, 2.57, 2.59, 2.64, 2.72, 2.76, 2.78, 2.94, 3.03]}, "next_atom_beyond_those_A": 3.26, "Voronoi_volume_A3": 15.8}, "nearest_atom_to_that_site_now_A": 1.39, "Ga_to_that_A": 5.54, "host_atoms_well_off_their_sites": 3, "over_the_lowest_form_eV": {"r²SCAN": 0.01}}, {"form": "D", "Ga": {"height_A": 1.07, "neighbours_A": {"Mo": [2.62, 2.64, 2.64, 2.66, 2.76, 2.77, 2.79, 2.87, 2.94, 3.03, 3.33, 3.4]}, "next_atom_beyond_those_A": 4.11, "Voronoi_volume_A3": 16.0, "from_the_nearest_Mo_site_A": 0.41, "Bader_charge_e": -0.45}, "emptiest_Mo_site_before_it_was_emptied": {"height_A": 0.13, "neighbours_A": {"Mo": [2.51, 2.57, 2.58, 2.64, 2.73, 2.82, 2.86, 3.0, 3.04]}, "next_atom_beyond_those_A": 3.26, "Voronoi_volume_A3": 16.4}, "nearest_atom_to_that_site_now_A": 1.48, "Ga_to_that_A": 3.53, "host_atoms_well_off_their_sites": 2, "over_the_lowest_form_eV": {"r²SCAN": 0.04}}, {"form": "E", "Ga": {"height_A": 1.08, "neighbours_A": {"Mo": [2.57, 2.6, 2.68, 2.69, 2.7, 2.71, 2.82, 2.84, 3.11, 3.13, 3.13, 3.22]}, "next_atom_beyond_those_A": 4.1, "Voronoi_volume_A3": 15.8, "from_the_nearest_Mo_site_A": 0.24, "Bader_charge_e": -0.42}, "emptiest_Mo_site_before_it_was_emptied": {"height_A": 0.29, "neighbours_A": {"Mo": [2.51, 2.57, 2.59, 2.64, 2.72, 2.76, 2.78, 2.94, 3.03]}, "next_atom_beyond_those_A": 3.26, "Voronoi_volume_A3": 15.8}, "nearest_atom_to_that_site_now_A": 1.49, "Ga_to_that_A": 3.24, "host_atoms_well_off_their_sites": 2, "over_the_lowest_form_eV": {"r²SCAN": 0.14}}, {"form": "F", "Ga": {"height_A": 0.35, "neighbours_A": {"Mo": [2.56, 2.57, 2.59, 2.6, 2.69, 2.72, 2.72, 2.72, 2.95]}, "next_atom_beyond_those_A": 3.75, "Voronoi_volume_A3": 16.2, "from_the_nearest_Mo_site_A": 0.8, "Bader_charge_e": -0.36}, "emptiest_Mo_site_before_it_was_emptied": {"height_A": 1.03, "neighbours_A": {"Mo": [2.55, 2.63, 2.65, 2.65, 2.7, 2.73, 2.8, 3.05, 3.08, 3.13, 3.19, 3.26, 3.33]}, "next_atom_beyond_those_A": 4.12, "Voronoi_volume_A3": 15.8}, "nearest_atom_to_that_site_now_A": 2.26, "Ga_to_that_A": 2.26, "host_atoms_well_off_their_sites": 1, "over_the_lowest_form_eV": {"r²SCAN": 1.02}}, {"form": "G", "Ga": {"height_A": 1.28, "neighbours_A": {"Mo": [2.76, 2.77, 2.89, 2.9, 2.92, 2.93, 2.94, 3.09, 3.1, 3.14, 3.21, 3.23, 3.4]}, "next_atom_beyond_those_A": 3.9, "Voronoi_volume_A3": 19.1, "from_the_nearest_Mo_site_A": 0.23, "Bader_charge_e": -0.23}, "emptiest_Mo_site_before_it_was_emptied": {"height_A": 1.01, "neighbours_A": {"Mo": [2.57, 2.58, 2.64, 2.65, 2.72, 2.75, 2.8, 3.01, 3.05, 3.17, 3.19]}, "next_atom_beyond_those_A": 3.34, "Voronoi_volume_A3": 16.0}, "nearest_atom_to_that_site_now_A": 2.01, "Ga_to_that_A": 2.64, "over_the_lowest_form_eV": {"r²SCAN": 1.3}}, {"form": "H", "Ga": {"height_A": 1.11, "neighbours_A": {"Mo": [2.59, 2.59, 2.61, 2.62, 2.64, 2.73, 2.75, 2.79]}, "next_atom_beyond_those_A": 3.1, "Voronoi_volume_A3": 15.4, "from_the_nearest_Mo_site_A": 0.24, "Bader_charge_e": -0.46}, "emptiest_Mo_site_before_it_was_emptied": {"height_A": 1.03, "neighbours_A": {"Mo": [2.55, 2.63, 2.65, 2.65, 2.7, 2.73, 2.8, 3.05, 3.08, 3.13, 3.19, 3.26, 3.33]}, "next_atom_beyond_those_A": 4.12, "Voronoi_volume_A3": 15.8}, "nearest_atom_to_that_site_now_A": 2.43, "Ga_to_that_A": 3.27, "over_the_lowest_form_eV": {"r²SCAN": 1.31}}, {"form": "I", "Ga": {"height_A": 0.46, "neighbours_A": {"Mo": [2.52, 2.55, 2.57, 2.63, 2.63, 2.68, 2.75, 2.83, 2.95]}, "next_atom_beyond_those_A": 3.65, "Voronoi_volume_A3": 15.6, "from_the_nearest_Mo_site_A": 0.69, "Bader_charge_e": -0.43}, "emptiest_Mo_site_before_it_was_emptied": {"height_A": 1.05, "neighbours_A": {"Mo": [2.58, 2.65, 2.65, 2.66, 2.69, 2.72, 2.86, 2.94, 3.05, 3.11, 3.13, 3.18, 3.3]}, "next_atom_beyond_those_A": 4.13, "Voronoi_volume_A3": 15.7}, "nearest_atom_to_that_site_now_A": 2.43, "Ga_to_that_A": 2.82, "over_the_lowest_form_eV": {"r²SCAN": 1.38}}, {"form": "J", "Ga": {"height_A": 1.26, "neighbours_A": {"Mo": [2.78, 2.79, 2.82, 2.83, 2.89, 2.94, 2.96, 3.06, 3.07, 3.18, 3.19, 3.22, 3.31, 3.32, 3.41]}, "next_atom_beyond_those_A": 4.21, "Voronoi_volume_A3": 18.0, "from_the_nearest_Mo_site_A": 0.15, "Bader_charge_e": -0.17}, "emptiest_Mo_site_before_it_was_emptied": {"height_A": 1.04, "neighbours_A": {"Mo": [2.57, 2.63, 2.65, 2.65, 2.69, 2.79, 2.83, 3.03, 3.06, 3.11, 3.13, 3.17, 3.32]}, "next_atom_beyond_those_A": 4.13, "Voronoi_volume_A3": 15.8}, "nearest_atom_to_that_site_now_A": 2.36, "Ga_to_that_A": 4.49, "host_atoms_well_off_their_sites": 1, "over_the_lowest_form_eV": {"r²SCAN": 1.8}}, {"form": "K", "Ga": {"height_A": 1.21, "neighbours_A": {"Mo": [2.78, 2.8, 2.82, 2.88, 2.9, 3.0, 3.05, 3.09, 3.09, 3.16, 3.19, 3.34, 3.42, 3.44]}, "next_atom_beyond_those_A": 4.2, "Voronoi_volume_A3": 19.6, "from_the_nearest_Mo_site_A": 0.19, "Bader_charge_e": -0.21}, "emptiest_Mo_site_before_it_was_emptied": {"height_A": 1.51, "neighbours_A": {"Mo": [2.69, 2.69, 2.76, 2.76, 2.79, 2.8, 2.83]}, "next_atom_beyond_those_A": 3.17, "Voronoi_volume_A3": 17.5}, "nearest_atom_to_that_site_now_A": 2.6, "Ga_to_that_A": 3.16, "over_the_lowest_form_eV": {"r²SCAN": 2.43}}], "main_hops": [{"hop": 1, "between_forms": ["B", "E"], "atoms_that_move_A": [["Ga", 2.76], ["Mo", 2.39], ["Mo", 1.12], ["Mo", 1.12], ["Mo", 1.0], ["Mo", 1.0], ["Mo", 0.97]], "Ga_at_the_top": {"height_A": 0.57, "neighbours_A": {"Mo": [2.57, 2.58, 2.65, 2.77, 2.78, 2.83, 2.85]}, "next_atom_beyond_those_A": 3.22, "Voronoi_volume_A3": 18.4, "Bader_charge_e": -0.28}, "top": "A saddle that converged only to 0.13 eV/Å.", "top_over_its_two_ends_eV": {"r²SCAN": [1.79, 1.65]}, "top_over_the_lowest_form_eV": {"r²SCAN": 1.79}}, {"hop": 2, "between_forms": ["one that isn't listed", "one that isn't listed"], "atoms_that_move_A": [["Mo", 2.29]], "Mo_at_the_top": {"height_A": 0.04, "neighbours_A": {"Mo": [2.55, 2.6, 2.63, 2.68], "Ga": [2.59]}, "next_atom_beyond_those_A": 3.12, "Voronoi_volume_A3": 18.5, "Bader_charge_e": 0.05}, "top_over_the_lowest_form_eV": {"r²SCAN": 2.0}}, {"hop": 3, "between_forms": ["one that isn't listed", "one that isn't listed"], "atoms_that_move_A": [["Mo", 2.3]], "Mo_at_the_top": {"height_A": 0.05, "neighbours_A": {"Mo": [2.55, 2.59, 2.64, 2.68], "Ga": [2.59]}, "next_atom_beyond_those_A": 3.11, "Voronoi_volume_A3": 18.5, "Bader_charge_e": 0.05}, "top_over_the_lowest_form_eV": {"r²SCAN": 2.03}}, {"hop": 4, "between_forms": ["F", "I"], "atoms_that_move_A": [["Mo", 2.32]], "Mo_at_the_top": {"height_A": 0.05, "neighbours_A": {"Mo": [2.55, 2.59, 2.64, 2.67], "Ga": [2.59]}, "next_atom_beyond_those_A": 3.1, "Voronoi_volume_A3": 18.5, "Bader_charge_e": 0.05}, "top_over_its_two_ends_eV": {"r²SCAN": [1.02, 0.66]}, "top_over_the_lowest_form_eV": {"r²SCAN": 2.04}}, {"hop": 5, "between_forms": ["H", "G"], "atoms_that_move_A": [["Mo", 2.95], ["Ga", 2.51]], "Ga_at_the_top": {"height_A": 1.08, "neighbours_A": {"Mo": [2.56, 2.6, 2.67, 2.68, 2.69, 2.73, 2.78, 2.82]}, "next_atom_beyond_those_A": 3.14, "Voronoi_volume_A3": 17.3, "Bader_charge_e": -0.36}, "top_over_its_two_ends_eV": {"r²SCAN": [1.4, 1.41]}, "top_over_the_lowest_form_eV": {"r²SCAN": 2.71}}, {"hop": 6, "between_forms": ["J", "K"], "atoms_that_move_A": [["Mo", 2.54], ["Mo", 0.83]], "Mo_at_the_top": {"height_A": 1.14, "neighbours_A": {"Mo": [2.58, 2.58, 2.71, 2.74, 2.87, 2.95, 2.98, 3.01, 3.04]}, "next_atom_beyond_those_A": 3.48, "Voronoi_volume_A3": 19.3, "Bader_charge_e": 0.03}, "top_over_its_two_ends_eV": {"r²SCAN": [1.13, 0.5]}, "top_over_the_lowest_form_eV": {"r²SCAN": 2.93}}], "lowest_route_along_[001]": {"hops_in_a_repeat": 22, "repeat_A": {"[001]": 12.6, "[1-20]": 0.0}, "highest_hop": 4, "migration_barrier_eV": {"r²SCAN": 2.04, "PBEsol": 2.01, "RPBE": 1.92}}, "lowest_route_along_[1-20]": {"hops_in_a_repeat": 15, "repeat_A": {"[001]": 0.0, "[1-20]": 7.04}, "highest_hop": 6, "migration_barrier_eV": {"r²SCAN": 2.93, "PBEsol": 2.93, "RPBE": 2.67}}}, {"defect": "Ga as an interstitial, or on a site beside an interstitial Mo atom", "searched": {"PET-MAD": {"starts": 337, "forms": 146, "paths": 2356}, "r²SCAN": {"forms": 28, "paths": 16, "further_tops_looked_at": 25}}, "forms": [{"form": "A", "Ga": {"height_A": 0.0, "neighbours_A": {"Mo": [2.35, 2.35, 2.57, 2.57, 2.74, 2.74, 2.85, 2.85, 2.95, 2.95]}, "next_atom_beyond_those_A": 3.85, "Voronoi_volume_A3": 14.3, "from_the_nearest_Mo_site_A": 1.76, "Bader_charge_e": -0.51}, "over_the_lowest_form_eV": {"r²SCAN": 0.0}}, {"form": "B", "Ga": {"height_A": 0.57, "neighbours_A": {"Mo": [2.51, 2.53, 2.57, 2.57, 2.61, 2.62, 2.63, 2.64, 2.84, 3.0]}, "next_atom_beyond_those_A": 3.57, "Voronoi_volume_A3": 13.9, "from_the_nearest_Mo_site_A": 0.7, "Bader_charge_e": -0.46}, "Mo_atom_farthest_off_a_site": {"height_A": 0.05, "neighbours_A": {"Mo": [2.27, 2.54, 2.55, 2.73], "Ga": [2.51]}, "next_atom_beyond_those_A": 3.0, "Voronoi_volume_A3": 15.7, "from_the_nearest_Mo_site_A": 1.6}, "Ga_to_that_A": 2.51, "host_atoms_well_off_their_sites": 1, "over_the_lowest_form_eV": {"r²SCAN": 0.06}}, {"form": "C", "Ga": {"height_A": 0.0, "neighbours_A": {"Mo": [2.35, 2.35, 2.56, 2.57, 2.74, 2.75, 2.84, 2.86, 2.95, 2.95]}, "next_atom_beyond_those_A": 3.85, "Voronoi_volume_A3": 14.3, "from_the_nearest_Mo_site_A": 1.69, "Bader_charge_e": -0.5}, "over_the_lowest_form_eV": {"r²SCAN": 0.09}}, {"form": "D", "Ga": {"height_A": 1.22, "neighbours_A": {"Mo": [2.57, 2.65, 2.65, 2.65, 2.66, 2.73, 2.74, 2.75, 2.77, 3.23, 3.23, 3.24]}, "next_atom_beyond_those_A": 3.85, "Voronoi_volume_A3": 15.3, "from_the_nearest_Mo_site_A": 0.37, "Bader_charge_e": -0.34}, "Mo_atom_farthest_off_a_site": {"height_A": 0.03, "neighbours_A": {"Mo": [2.29, 2.53, 2.53, 2.59, 2.74], "Ga": [2.73]}, "next_atom_beyond_those_A": 3.12, "Voronoi_volume_A3": 15.6, "from_the_nearest_Mo_site_A": 1.64}, "Ga_to_that_A": 2.73, "host_atoms_well_off_their_sites": 1, "over_the_lowest_form_eV": {"r²SCAN": 0.73}}, {"form": "E", "Ga": {"height_A": 1.69, "neighbours_A": {"Mo": [2.51, 2.6, 2.68, 2.7, 2.81, 2.86, 2.91, 2.98, 2.98, 3.12, 3.14]}, "next_atom_beyond_those_A": 3.39, "Voronoi_volume_A3": 16.4, "from_the_nearest_Mo_site_A": 0.44, "Bader_charge_e": -0.33}, "Mo_atom_farthest_off_a_site": {"height_A": 0.25, "neighbours_A": {"Mo": [2.33, 2.4, 2.6, 2.68, 2.75], "Ga": [2.51]}, "next_atom_beyond_those_A": 3.04, "Voronoi_volume_A3": 15.5, "from_the_nearest_Mo_site_A": 1.8}, "Ga_to_that_A": 2.51, "host_atoms_well_off_their_sites": 1, "over_the_lowest_form_eV": {"r²SCAN": 0.77}}, {"form": "F", "Ga": {"height_A": 0.81, "neighbours_A": {"Mo": [2.39, 2.4, 2.5, 2.52, 2.57, 2.6, 2.63, 3.0]}, "next_atom_beyond_those_A": 3.45, "Voronoi_volume_A3": 14.2, "from_the_nearest_Mo_site_A": 1.73, "Bader_charge_e": -0.56}, "over_the_lowest_form_eV": {"r²SCAN": 0.83}}], "main_hops": [{"hop": 1, "between_forms": ["one that isn't listed", "one that isn't listed"], "atoms_that_move_A": [["Ga", 3.15]], "Ga_at_the_top": {"height_A": 0.02, "neighbours_A": {"Mo": [2.35, 2.51, 2.53, 2.55, 2.58, 2.76, 2.95, 2.99, 3.02]}, "next_atom_beyond_those_A": 3.61, "Voronoi_volume_A3": 15.7, "Bader_charge_e": -0.42}, "top_over_the_lowest_form_eV": {"r²SCAN": 0.77}}, {"hop": 2, "between_forms": ["C", "F"], "atoms_that_move_A": [["Ga", 1.15]], "Ga_at_the_top": {"height_A": 0.65, "neighbours_A": {"Mo": [2.38, 2.43, 2.45, 2.54, 2.58, 2.62, 2.63]}, "next_atom_beyond_those_A": 3.19, "Voronoi_volume_A3": 14.5, "Bader_charge_e": -0.51}, "top_over_its_two_ends_eV": {"r²SCAN": [0.74, 0.01]}, "top_over_the_lowest_form_eV": {"r²SCAN": 0.84}}, {"hop": 3, "between_forms": ["A", "F"], "atoms_that_move_A": [["Ga", 2.57], ["Mo", 1.19]], "Ga_at_the_top": {"height_A": 0.58, "neighbours_A": {"Mo": [2.38, 2.43, 2.45, 2.55, 2.58, 2.62, 2.64]}, "next_atom_beyond_those_A": 3.27, "Voronoi_volume_A3": 14.5, "Bader_charge_e": -0.49}, "top_over_its_two_ends_eV": {"r²SCAN": [0.88, 0.05]}, "top_over_the_lowest_form_eV": {"r²SCAN": 0.88}}, {"hop": 4, "between_forms": ["D", "E"], "atoms_that_move_A": [["Mo", 2.94], ["Ga", 2.63]], "Ga_at_the_top": {"height_A": 1.65, "neighbours_A": {"Mo": [2.47, 2.54, 2.61, 2.63, 2.7, 2.71, 2.73]}, "next_atom_beyond_those_A": 3.04, "Voronoi_volume_A3": 15.6, "Bader_charge_e": -0.39}, "top_over_its_two_ends_eV": {"r²SCAN": [1.35, 1.32]}, "top_over_the_lowest_form_eV": {"r²SCAN": 2.09}}], "lowest_route_along_[001]": {"hops_in_a_repeat": 7, "repeat_A": {"[001]": 12.6, "[1-20]": 0.0}, "highest_hop": 3, "migration_barrier_eV": {"r²SCAN": 0.88, "PBEsol": 0.69, "RPBE": 0.69}}, "lowest_route_along_[1-20]": {"hops_in_a_repeat": 9, "repeat_A": {"[001]": 0.0, "[1-20]": 7.04}, "highest_hop": 4, "migration_barrier_eV": {"r²SCAN": 2.09, "PBEsol": 1.87, "RPBE": 1.78}}}], "result": {"in the perfect crystal": {"carried_in_r²SCAN_by": "Ga in place of Mo, with one Mo vacancy", "activation_energy_eV": {"r²SCAN": 4.32, "PBEsol": 4.14, "RPBE": 3.87}}, "along [001]": {"carried_in_r²SCAN_by": "Ga as an interstitial, or on a site beside an interstitial Mo atom", "activation_energy_eV": {"r²SCAN": 2.47, "PBEsol": 2.4, "RPBE": 2.31}}, "along [1-20]": {"carried_in_r²SCAN_by": "Ga in place of Mo, with one Mo vacancy", "activation_energy_eV": {"r²SCAN": 3.58, "PBEsol": 3.57, "RPBE": 3.22}}, "segregation_energy_eV_negative_if_bound": {"r²SCAN": -0.69, "PBEsol": -0.61, "RPBE": -0.61}, "easiest_top_over_the_lowest_state_in_the_perfect_crystal_eV": {"r²SCAN": 1.78, "PBEsol": 1.79, "RPBE": 1.7}, "easiest_direction_less_the_perfect_crystal_eV": {"r²SCAN": -1.85, "PBEsol": -1.75, "RPBE": -1.56}, "agreement": "The methods agree on the sign. In r²SCAN, PBEsol and RPBE the activation energy is lower along the boundary. They span 0.29 eV, or 16% of the largest.", "with_the_segregation_energy_counted": {"about": "That difference plus the segregation energy is the change in the activation energy of the flux of Ga, while it's dilute and in equilibrium with the perfect crystal. A strongly bound one soon fills its sites, and then gains less.", "easiest_direction_less_the_perfect_crystal_eV": {"r²SCAN": -2.54, "PBEsol": -2.35, "RPBE": -2.17}, "agreement": "The methods agree on the sign. In r²SCAN, PBEsol and RPBE that flux has a lower activation energy along the boundary. They span 0.37 eV, or 15% of the largest."}, "log10_rates": {"about": "The common logarithm of (kT/h) exp(−E/kT), per second, with that activation energy as E. The prefactor is assumed, and entropies and correlation are left out, so it may be off by a few powers of ten.", "at_100_C": {"easiest direction": {"r²SCAN": -20.5, "PBEsol": -19.5, "RPBE": -18.3, "spread": 2.2}, "perfect crystal": {"r²SCAN": -45.5, "PBEsol": -43.0, "RPBE": -39.4, "spread": 6.1}}, "at_400_C": {"easiest direction": {"r²SCAN": -5.3, "PBEsol": -4.8, "RPBE": -4.1, "spread": 1.2}, "perfect crystal": {"r²SCAN": -19.2, "PBEsol": -17.8, "RPBE": -15.8, "spread": 3.4}}}}, "structures": {"of": "Ga as an interstitial, or on a site beside an interstitial Mo atom, at the boundary, relaxed in r²SCAN", "cell_A": [[12.6031, 0.0, 0.0], [0.0, 7.0453, 0.0], [0.0, 0.0, 26.1918]], "boundary_at_z_A": 13.1, "symbols": "Mo Mo Mo Mo Mo Mo Mo Mo Mo Mo Mo Mo Mo Mo Mo Mo Mo Mo Mo Mo Mo Mo Mo Mo Mo Mo Mo Mo Mo Mo Mo Mo Mo Mo Mo Mo Mo Mo Mo Mo Mo Mo Mo Mo Mo Mo Mo Mo Mo Mo Mo Mo Mo Mo Mo Mo Mo Mo Mo Mo Mo Mo Mo Mo Mo Mo Mo Mo Mo Mo Mo Mo Mo Mo Mo Mo Mo Mo Mo Mo Mo Mo Mo Mo Mo Mo Mo Mo Mo Mo Mo Mo Mo Mo Mo Mo Mo Mo Mo Mo Mo Mo Mo Mo Mo Mo Mo Mo Mo Mo Mo Mo Mo Mo Mo Mo Mo Mo Mo Mo Mo Mo Mo Mo Mo Mo Mo Mo Mo Mo Mo Mo Mo Mo Mo Mo Mo Mo Mo Mo Mo Mo Mo Mo Mo Mo Ga", "lowest_form_A": [[9.45, 1.68, 0.0], [4.4, 1.76, 0.13], [6.96, 1.77, 0.29], [11.81, 4.15, 1.01], [2.4, 4.18, 1.03], [8.64, 4.18, 1.04], [5.54, 4.22, 1.05], [0.78, 6.44, 1.41], [10.29, 6.4, 1.43], [3.93, 6.38, 1.48], [7.13, 6.35, 1.51], [11.78, 6.35, 24.68], [2.38, 6.38, 24.72], [8.61, 6.4, 24.76], [5.52, 6.44, 24.79], [0.76, 4.22, 25.15], [10.26, 4.18, 25.15], [3.9, 4.18, 25.16], [7.09, 4.15, 25.18], [11.94, 1.77, 25.9], [1.9, 1.76, 26.06], [11.84, 1.42, 2.26], [2.46, 1.41, 2.36], [8.68, 1.39, 2.44], [5.56, 1.38, 2.48], [0.84, 3.52, 3.01], [10.27, 3.52, 3.02], [4.01, 3.54, 3.06], [7.12, 3.53, 3.08], [11.88, 5.67, 3.63], [2.43, 5.67, 3.68], [8.72, 5.66, 3.7], [5.58, 5.65, 3.74], [0.86, 0.7, 4.37], [10.31, 0.69, 4.39], [4.0, 0.7, 4.44], [7.15, 0.7, 4.45], [11.89, 2.83, 5.07], [2.45, 2.84, 5.11], [8.73, 2.84, 5.15], [5.59, 2.84, 5.19], [0.88, 4.94, 5.77], [10.32, 4.93, 5.77], [4.03, 4.94, 5.83], [7.17, 4.94, 5.85], [11.91, 7.05, 6.45], [2.47, 0.01, 6.51], [8.75, 7.04, 6.53], [5.61, 0.0, 6.58], [0.9, 2.12, 7.17], [10.33, 2.12, 7.18], [4.04, 2.12, 7.25], [7.18, 2.11, 7.27], [11.93, 4.22, 7.83], [2.48, 4.22, 7.89], [8.77, 4.23, 7.94], [5.62, 4.22, 7.98], [0.92, 6.35, 8.56], [10.35, 6.33, 8.54], [4.07, 6.36, 8.65], [7.21, 6.34, 8.69], [11.98, 1.42, 9.19], [2.49, 1.4, 9.35], [8.78, 1.39, 9.31], [5.63, 1.38, 9.43], [0.9, 3.53, 9.95], [10.37, 3.54, 9.96], [4.04, 3.52, 10.04], [7.23, 3.52, 10.08], [11.98, 5.65, 10.54], [2.48, 5.66, 10.6], [8.87, 5.63, 10.75], [5.64, 5.62, 10.83], [0.97, 0.7, 11.56], [10.6, 0.74, 11.14], [4.07, 0.67, 11.64], [7.18, 0.59, 11.65], [11.94, 2.81, 11.97], [2.4, 2.92, 12.05], [8.78, 2.75, 12.03], [5.56, 2.9, 12.09], [0.72, 5.31, 12.78], [10.83, 4.98, 12.92], [3.15, 5.5, 13.1], [8.07, 4.97, 13.28], [5.58, 5.31, 13.41], [0.75, 2.9, 14.1], [10.13, 2.75, 14.17], [3.9, 2.92, 14.14], [6.97, 2.81, 14.22], [11.73, 0.58, 14.54], [2.23, 0.67, 14.55], [8.31, 0.74, 15.05], [5.34, 0.7, 14.64], [0.67, 5.62, 15.37], [10.04, 5.63, 15.44], [3.82, 5.66, 15.59], [6.93, 5.65, 15.65], [11.68, 3.53, 16.11], [2.26, 3.53, 16.15], [8.53, 3.54, 16.24], [5.4, 3.53, 16.24], [0.67, 1.38, 16.77], [10.12, 1.39, 16.88], [3.81, 1.41, 16.84], [6.92, 1.42, 17.0], [11.7, 6.34, 17.5], [2.24, 6.36, 17.54], [8.56, 6.33, 17.65], [5.38, 6.36, 17.63], [0.68, 4.22, 18.22], [10.14, 4.23, 18.26], [3.82, 4.22, 18.31], [6.98, 4.23, 18.36], [11.73, 2.12, 18.93], [2.26, 2.12, 18.94], [8.57, 2.12, 19.01], [5.4, 2.12, 19.02], [0.7, 0.0, 19.62], [10.15, 7.04, 19.67], [3.84, 0.01, 19.69], [7.0, 7.05, 19.74], [11.74, 4.94, 20.34], [2.28, 4.94, 20.36], [8.59, 4.93, 20.42], [5.42, 4.94, 20.42], [0.71, 2.84, 21.0], [10.17, 2.84, 21.05], [3.85, 2.84, 21.08], [7.01, 2.84, 21.12], [11.76, 0.7, 21.74], [2.3, 0.7, 21.76], [8.59, 0.69, 21.8], [5.44, 0.7, 21.82], [0.73, 5.66, 22.46], [10.19, 5.66, 22.49], [3.88, 5.66, 22.51], [7.03, 5.67, 22.56], [11.78, 3.53, 23.11], [2.3, 3.54, 23.14], [8.64, 3.52, 23.17], [5.46, 3.53, 23.18], [0.74, 1.38, 23.72], [10.22, 1.39, 23.75], [3.84, 1.41, 23.83], [7.06, 1.42, 23.93], [9.45, 7.13, 13.1]], "top_of_the_easiest_route_A": [[9.45, 1.68, 0.0], [4.4, 1.76, 0.13], [6.96, 1.77, 0.29], [11.81, 4.15, 1.01], [2.4, 4.18, 1.03], [8.64, 4.18, 1.04], [5.54, 4.22, 1.05], [0.78, 6.44, 1.41], [10.29, 6.4, 1.43], [3.93, 6.38, 1.48], [7.13, 6.35, 1.51], [11.78, 6.35, 24.68], [2.38, 6.38, 24.72], [8.61, 6.4, 24.76], [5.52, 6.44, 24.79], [0.76, 4.22, 25.15], [10.26, 4.18, 25.15], [3.9, 4.18, 25.16], [7.09, 4.15, 25.18], [11.94, 1.77, 25.9], [1.9, 1.76, 26.06], [11.8, 1.42, 2.28], [2.41, 1.41, 2.36], [8.65, 1.4, 2.44], [5.52, 1.39, 2.47], [0.79, 3.53, 3.02], [10.23, 3.54, 3.04], [3.96, 3.54, 3.05], [7.08, 3.53, 3.07], [11.81, 5.67, 3.66], [2.35, 5.67, 3.68], [8.66, 5.66, 3.71], [5.51, 5.66, 3.72], [0.77, 0.7, 4.39], [10.24, 0.7, 4.41], [3.92, 0.7, 4.42], [7.09, 0.7, 4.44], [11.8, 2.84, 5.11], [2.34, 2.84, 5.11], [8.66, 2.84, 5.16], [5.5, 2.85, 5.16], [0.76, 4.95, 5.8], [10.22, 4.95, 5.81], [3.91, 4.96, 5.81], [7.07, 4.95, 5.82], [11.78, 7.06, 6.5], [2.32, 0.02, 6.5], [8.65, 7.05, 6.54], [5.49, 0.01, 6.52], [0.75, 2.13, 7.22], [10.22, 2.13, 7.24], [3.9, 2.13, 7.22], [7.06, 2.13, 7.24], [11.78, 4.23, 7.9], [2.32, 4.23, 7.88], [8.63, 4.23, 7.95], [5.48, 4.24, 7.92], [0.73, 6.38, 8.61], [10.19, 6.37, 8.64], [3.89, 6.37, 8.6], [7.05, 6.35, 8.59], [11.76, 1.41, 9.36], [2.31, 1.42, 9.34], [8.63, 1.4, 9.36], [5.45, 1.41, 9.3], [0.75, 3.56, 9.98], [10.2, 3.55, 10.04], [3.86, 3.54, 9.99], [7.03, 3.57, 10.02], [11.78, 5.68, 10.64], [2.31, 5.69, 10.59], [8.63, 5.62, 10.8], [5.39, 5.66, 10.66], [0.7, 0.76, 11.6], [10.16, 0.68, 11.61], [3.85, 0.72, 11.58], [6.94, 0.7, 11.29], [11.83, 2.94, 12.04], [2.31, 2.9, 12.02], [8.62, 2.88, 12.07], [5.41, 2.88, 12.02], [0.96, 5.35, 12.81], [11.11, 5.5, 13.15], [3.53, 5.36, 12.94], [8.65, 5.24, 13.43], [6.02, 5.22, 13.15], [0.79, 2.99, 14.1], [10.29, 2.99, 14.12], [3.93, 2.98, 14.1], [7.1, 2.89, 14.15], [12.02, 0.66, 14.44], [2.26, 0.61, 14.43], [9.32, 0.73, 14.79], [4.98, 0.68, 14.56], [0.83, 5.6, 15.42], [10.34, 5.59, 15.66], [3.97, 5.57, 15.53], [7.15, 5.64, 15.61], [11.87, 3.52, 16.19], [2.38, 3.51, 16.18], [8.7, 3.5, 16.2], [5.55, 3.49, 16.16], [0.84, 1.38, 16.8], [10.36, 1.42, 16.92], [3.94, 1.39, 16.83], [7.13, 1.37, 16.8], [11.89, 6.35, 17.58], [2.39, 6.34, 17.55], [8.71, 6.35, 17.59], [5.54, 6.34, 17.55], [0.83, 4.21, 18.27], [10.27, 4.21, 18.32], [3.98, 4.2, 18.28], [7.12, 4.2, 18.3], [11.86, 2.12, 18.99], [2.39, 2.11, 18.96], [8.68, 2.1, 18.98], [5.54, 2.09, 18.96], [0.83, -0.0, 19.65], [10.26, 7.04, 19.68], [3.97, -0.0, 19.66], [7.1, 7.04, 19.68], [11.84, 4.94, 20.38], [2.39, 4.94, 20.37], [8.68, 4.93, 20.39], [5.54, 4.93, 20.38], [0.81, 2.83, 21.02], [10.25, 2.83, 21.06], [3.96, 2.82, 21.06], [7.1, 2.82, 21.09], [11.82, 0.69, 21.76], [2.38, 0.69, 21.76], [8.65, 0.68, 21.78], [5.53, 0.69, 21.79], [0.8, 5.65, 22.47], [10.24, 5.65, 22.49], [3.95, 5.66, 22.5], [7.09, 5.66, 22.53], [11.83, 3.52, 23.12], [2.35, 3.53, 23.13], [8.67, 3.52, 23.16], [5.51, 3.52, 23.17], [0.78, 1.38, 23.72], [10.25, 1.39, 23.75], [3.89, 1.4, 23.83], [7.09, 1.42, 23.92], [7.24, 7.43, 13.68]]}, "notes_on_the_results": {"doubts": ["For Ga in place of Mo, with one Mo vacancy, at the boundary: in this narrow cell it can travel through its periodic image, by a closed row of displaced atoms or by leaving a part of itself behind, which is no lone defect's route. Such forms, and the hops whose proposed paths do so, were set aside. ", "For Ga as an interstitial, or on a site beside an interstitial Mo atom, at the boundary: in this narrow cell it can travel through its periodic image, by a closed row of displaced atoms or by leaving a part of itself behind, which is no lone defect's route. Such forms, and the hops whose proposed paths do so, were set aside. ", "For Ga as an interstitial, or on a site beside an interstitial Mo atom, at the boundary: its highest hop along [1-20] moves 2 atoms at once, by 5.6 Å in all, in a cell only 7.0 Å wide, so its barrier may depend on that width."]}, "run_times": ["search for forms and paths on the learned potential PET-MAD, 46 runs (127 to 147 atoms): 2 to 3,498 s each on 8 vCPUs (AMD EPYC, AMD EPYC 9755, Intel Xeon).", "search for forms and paths on the learned potential PET-MAD, 4 runs (145 to 147 atoms): 3,157 to 6,554 s each on 16 vCPUs (AMD EPYC).", "force constants on the learned potential PET-MAD, from which DFT's optimiser starts, 40 runs (145 to 147 atoms): 38 to 274 s each on 8 vCPUs (AMD EPYC, AMD EPYC 9755, Intel Xeon).", "r²SCAN relaxations of forms, paths and saddles in the DFT code, 49 runs (145 to 147 atoms): 15 to 279 s each on one H100.", "r²SCAN single point, with a search for lower electronic states, in the DFT code, 34 runs (127 to 147 atoms): 32 to 56 s each on one H100.", "PBEsol stresses of the perfect crystal, for its lattice, in the DFT code (1 atoms): 5 s on 16 vCPUs (AMD EPYC).", "PBEsol single point, with a search for lower electronic states, in the DFT code, 15 runs (127 to 147 atoms): 22 to 31 s each on one H100.", "RPBE stresses of the perfect crystal, for its lattice, in the DFT code (1 atoms): 4 s on 16 vCPUs (AMD EPYC).", "RPBE single point, with a search for lower electronic states, in the DFT code, 15 runs (127 to 147 atoms): 15 to 31 s each on one H100.", "r²SCAN single point, with a search for lower electronic states, in the DFT code (146 atoms): 46 s on one H200.", "PBEsol single point, with a search for lower electronic states, in the DFT code (146 atoms): 21 s on one H200.", "RPBE single point, with a search for lower electronic states, in the DFT code (146 atoms): 22 s on one H200.", "r²SCAN relaxations of forms, paths and saddles in the DFT code, 5 runs (127 to 128 atoms): 398 to 1,197 s each on 8 vCPUs (AMD EPYC 9755).", "r²SCAN single point, with a search for lower electronic states, in the DFT code (128 atoms): 265 s on 16 vCPUs (AMD EPYC).", "PBEsol single point, with a search for lower electronic states, in the DFT code (128 atoms): 143 s on 16 vCPUs (AMD EPYC).", "RPBE single point, with a search for lower electronic states, in the DFT code (128 atoms): 108 s on 16 vCPUs (AMD EPYC)."]}